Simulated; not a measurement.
{"formula": "InZrS2", "space_group": "P3m1", "property": "optical response and colour of a metal", "method": {"name": "r²SCAN+rVV10", "program": "dft", "known_error": "In our tests on 21 metals, its reflectance near 633 nm missed the measured one by 4 percentage points in the median, but by 19 to 28 in copper, TiN and AuAl₂, and in an earlier test by 38 in VN."}, "notes": ["The spectrum is that of independent particles, without local fields or spin–orbit coupling. The free electrons' damping isn't calculated, but taken as 0.1 eV. The transitions between bands are smeared by 0.1 eV, and their lifetimes, which would smooth peaks and dips, are left out.", "A reflectance is a flat surface's at normal incidence, and the colour is that of its mirror reflection in daylight. They and ε are means over polarisations. The film is free-standing and has that mean ε, and the sunlight is AM1.5G. The sphere is far smaller than the wavelength, and a value for a range is a mean over photon energy. The dip is the lowest clear local minimum from 390 to 750 nm, and its place is only rough.", "Local fields would change ε most for light polarised perpendicular to its layers.", "The lowest plasmon is taken as the first energy at which ε₁ rises through zero with an ε₂ under 2, or under 5 if that zero is sharp. The strongest peak of energy loss can lie far higher. Over 8 eV ε₁ often grazes zero, so the plasmon can be many eV wide, and another zero could have counted. Its energy hasn't been tested against measurement."], "caution": "The crystal's structure or ground state is in some doubt; see the notes after the results.", "values": {"unscreened_plasma_energy_of_free_electrons_eV": 4.24, "least_unscreened_plasma_energy_over_polarisations_eV": 1.83, "polarisation_of_plasmon_and_onset": "across c", "lowest_plasmon_eV": 8.62, "interband_onset_eV": null, "reflectance_percent": {"450 nm": 44, "550 nm": 31, "633 nm": 32, "650 nm": 32}, "permittivity_at_633_nm": {"ε1": 4.2, "ε2": 4.0}, "dip_in_reflectance": {"wavelength_nm": 580, "reflectance_percent": 26}, "interband_ε2": {"0.5 eV": 12, "0.75 eV": 19, "1 eV": 18, "1.25 eV": 5.5, "1.5 eV": 2.4, "2 eV": 3.6, "3 eV": 7.8, "5 eV": 7.1}, "colour_CIELAB": {"L*": 63, "a*": 0, "b*": -14, "C*": 14}, "sunlight_absorbed_by_an_opaque_piece_percent": 53, "daylight_through_a_10_nm_film_percent": 50, "width_of_hyperbolic_range_eV": 0.45, "absorption_of_a_small_sphere_in_water_um2_per_um3": {"400 to 700 nm": 19, "700 to 1350 nm": 12}, "mean_interband_ε2_from_800_to_2500_nm": 12}, "structure": {"cell": {"a": 3.566, "c": 8.644}, "sites": [["In", "1a", 0, 0, 0], ["Zr", "1b", "1/3", "2/3", 0.4955], ["S", "1a", 0, 0, 0.6723], ["S", "1c", "2/3", "1/3", 0.3187]], "relaxed_in": "r²SCAN+rVV10", "starting_structure": "a calculated one from the Alexandria database"}, "ground_state": {"method": "r²SCAN+rVV10", "program": "dft", "energy_above_hull_meV_per_atom": 49, "magnetic_order": "none"}, "notes_on_the_results": {"notes": ["The free electrons' plasma energy is 4.24 eV (5.0 across c and 1.8 along c). The plasmon is given for light polarised across c, where the crystal conducts best. That polarisation's ε₁ first rises through zero at 1.98 eV, but with an ε₂ of 4.8 that is too damped to count as a plasmon. With such a loss a zero counts only if its width is under a fifth of its energy, and this one's width is 1.21 eV. The lowest zero that is sharp, or has little loss, is the plasmon at 8.62 eV.", "Up to 8 eV, the mean ε₂ of the transitions between bands has local peaks of 24 at 0.9 eV, 13 at 2.6 eV and 9.9 at 5.7 eV. For light polarised across c, the ε₂ of the transitions between bands is already over 1 at 0.3 eV, the lowest energy that is looked at, so no onset is given. A clear window, in which it stays under 1 just above the plasmon, is looked for only where the plasmon lies under 5 eV.", "At 633 nm, by axis, ε is −0.16 + 5.1i across c and 13 + 1.9i along c.", "Between 0.5 and 5 eV, a small sphere of it in water absorbs with its most prominent peak at 1.64 eV, where its cross-section for each volume is 34 μm² per μm³ and ε is −3.7 + 3.5i for the polarisation that absorbs most. The sphere's plasmon needs ε₁ near −3.5 and a small ε₂.", "From 1.19 eV to 1.64 eV the crystal is hyperbolic: ε₁ is negative for one polarisation and positive for another, and in both larger in size than ε₂. The loss matters least at 1.36 eV, where ε is −13 + 5.4i across c and 5.8 + 1.8i along c. Its lower end is set by the positive ε₁, and just beyond it ε is 3.5 + 3.7i along c. Its upper end is set by the negative ε₁, and just beyond it ε is −3.5 + 3.6i across c.", "The remaining notes are on the crystal's structure and ground state.", "Another structure of this formula, one from Alexandria in space group P-3m1, lies 11 meV per atom below the crystal."]}, "run_times": {"this_property": ["r²SCAN+rVV10 single point with independent-particle optics (4 atoms, 576 k-points, 53 bands, k·p interpolation between the k-points): 40 s on 4 vCPUs (Intel Xeon)."]}}